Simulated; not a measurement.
{"formula": "Bi6MnSe10", "space_group": "R-3m", "property": "refractive index and optical absorption", "method": {"name": "r²SCAN+rVV10 by independent particles, moved to HSE06's gap, without excitons, local fields, phonons or spin–orbit coupling", "program": "dft", "known_error": "We have no test on magnets, and in our tests on 54 other crystals with direct gaps over 1.2 eV, it missed the refractive index measured below the gap by 3% on average."}, "notes": ["Spin–orbit coupling, which is left out, may change the gap and this spectrum.", "The onsets share the error of HSE06's gap. In our tests on 44 magnetic insulators of 3d metals, HSE06 missed the measured gap, mostly an edge of absorption, by 0.7 eV on average, and was usually too wide.", "The remaining notes are on the crystal's structure and ground state.", "Without spin–orbit coupling, the gap in r²SCAN+rVV10 of a compound of Pb, Bi or Po can be far wider than the real one, as it is in PbTe and Bi₂Te₃.", "r²SCAN+rVV10 can choose the wrong magnetic order, or give one to a crystal that really has none."], "caution": "Some of these results are doubtful; see the notes after them.", "values": {"refractive_index_at_long_wavelengths": 3.94, "electronic_permittivity": 15.6, "refractive_index_at_589_nm": 5.38, "refractive_index_at_589_nm_by_polarisation": {"across c": 5.62, "along c": 4.87}, "birefringence_at_long_wavelengths": 0.142, "birefringence_at_589_nm": 0.754, "abbe_number": null, "onset_of_direct_absorption_at_1_per_μm_eV": 1.36, "onset_above_band_gap_eV": 0.48, "onset_of_direct_absorption_at_10_per_μm_eV": 1.89, "direct_absorption_at_589_nm_per_μm": 18, "efficiency_of_an_ideal_solar_cell_0.5_μm_thick_by_direct_absorption_percent": 20.6}, "structure": {"cell": {"a": 4.109, "c": 97.428}, "sites": [["Bi", "6c", 0, 0, 0.2372], ["Bi", "6c", 0, 0, 0.2983], ["Bi", "6c", 0, 0, 0.4694], ["Mn", "3a", 0, 0, 0], ["Se", "6c", 0, 0, 0.051], ["Se", "6c", 0, 0, 0.1161], ["Se", "6c", 0, 0, 0.1811], ["Se", "6c", 0, 0, 0.3478], ["Se", "6c", 0, 0, 0.4133]], "relaxed_in": "r²SCAN+rVV10", "starting_structure": "a guess, made by putting other elements into another crystal's structure, and relaxing or resizing it with learned potentials"}, "ground_state": {"method": "r²SCAN+rVV10", "program": "dft", "energy_above_hull_meV_per_atom": 8, "magnetic_order": "ferromagnetic", "kind_of_order_is_decided_in_this_method": false}, "notes_on_the_results": {"notes": ["Every transition is moved up by 0.19 eV, which makes the least direct gap 0.89 eV, as in HSE06. That is also its band gap, to within 0.02 eV.", "The transition across r²SCAN+rVV10's least direct gap, at Γ, is weak: its Kane energy 2|p|²/m is 0.96 eV, as a mean over polarisations (0.00 across c and 2.9 along c). That is summed over the 2 transitions within about 0.03 eV of the lowest. The first transition at that point whose mean Kane energy is 1 eV or more lies 1.05 eV higher.", "Direct absorption that is under 1 per μm, but can still matter in a thick piece, begins at the least direct gap of 0.89 eV.", "Some polarisation reaches 1 per μm at 1.27 eV, and at 1.37 eV all of them do, a spread of 0.10 eV. By axis, it is first reached at 1.37 eV across c and 1.27 eV along c.", "Up to 8 eV, the mean ε₂, smoothed, has a peak of 34 at 3.1 eV.", "Light of 589 nm lies above the direct gap, so the index there is the real part of a complex one, which we haven't tested and which can change fast with the wavelength. The mean index rises by 0.4547 from 656 to 486 nm, for an Abbe number of 9.7, which doesn't count, since the crystal absorbs at or near those wavelengths.", "Sunlight (AM1.5G) offers 52.1 mA/cm² above the band gap of 0.88 eV, of which a film 500 nm thick on a mirror, with no reflection at its front, absorbs 38.2. With only the radiative loss of a perfect absorber with that gap, a film's efficiency would be 20.6%.", "In a magnet one shift for all transitions is crude, and those within an ion's own shell, which colour many such crystals, are missing. Local fields would lower the index and the absorption most for light polarised perpendicular to its layers. In our tests on four layered semiconductors, that index less the one within the layers was 0.2 to 0.6 too high, so a large birefringence may be half the real one, and a small one many times too small or of the wrong sign. With Bi, spin–orbit coupling could lower the edge by anything from almost nothing to about 1.2 eV, depending on which states form it. If p, d or f levels of Bi form a band edge, spin–orbit coupling mixes them, which can brighten a weak or forbidden transition, though not one that parity forbids, and can shrink the spread between polarisations.", "The remaining notes are on the crystal's structure and ground state.", "The magnetic order is undecided, since the lowest states are too close to rank with confidence.", "A further run with spin–orbit coupling ended with markedly other moments than the ground state's, which may or may not be the coupling's doing."]}, "run_times": {"this_property": ["HSE06 single point with band energies (17 atoms, 25 k-points, bands at 6 k-points, spin-polarised): 2.4 min on 16 vCPUs (AMD EPYC).", "PBEsol+U single point, 2 runs (17 atoms, 16 k-points, spin-polarised): 16 s each on 4 vCPUs (AMD EPYC).", "PBEsol+U search for the lowest filling of the orbitals (17 atoms, 16 k-points, spin-polarised, light settings): 43 s on 4 vCPUs (AMD EPYC).", "HSE06 single point with band energies (17 atoms, 25 k-points, bands at 6 k-points, spin-polarised): 6.3 min on 32 vCPUs (AMD EPYC).", "r²SCAN+rVV10 single point with independent-particle optics, 2 runs (17 atoms, 100 k-points, spin-polarised): 64 s (1 k-point for the optics, 32 empty bands) and 10 min (90 empty bands) on 16 vCPUs (AMD EPYC).", "Together these used 7.1 vCPU-hours."]}}